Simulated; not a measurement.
{"formula": "La2Fe2Ga", "space_group": "Immm", "property": "electric field gradients and quadrupole couplings", "method": {"name": "r²SCAN", "program": "dft", "known_error": "In our tests on 74 crystals, none a known magnet or with a U, 83 quadrupole couplings lay typically 10% from the measured ones, but small ones can be far off, and in four salts with nearly degenerate d orbitals Fe's Mössbauer splittings were mostly 1.6 to 3 times too large."}, "notes": ["The gradients are for atoms at rest. Vzz is the tensor's principal value of largest size. A coupling is the size of eQVzz/h, for the isotope's tabulated quadrupole moment Q (Stone, IAEA, INDC(NDS)-0833, 2021).", "The gradients are those of the magnetic state, whose order, uneven filling of the orbitals or slight distortion can give a site a gradient or an asymmetry that the structure's symmetry forbids. Where it makes a site's atoms differ, the largest is given. An NQR line leaves out the hyperfine field of that order, which would split it.", "The remaining notes are on the crystal's structure and ground state.", "r²SCAN puts the magnetic metals Cr, Fe and Co too low in energy beside many of their compounds, so one that has been made can seem unstable, most of all where that element is among its competing phases.", "r²SCAN can give a metal moments that are too large, or that the real one lacks, and can choose the wrong order."], "caution": "Some of these results are doubtful; see the notes after them.", "structure": {"cell": {"a": 4.331, "b": 5.403, "c": 9.531}, "sites": [["La", "4i", 0, 0, 0.3083], ["Fe", "4g", 0, 0.2611, 0], ["Ga", "2b", 0, 0.5, 0.5]], "relaxed_in": "r²SCAN", "starting_structure": "a guess, made by putting other elements into a known structure and scaling its cell"}, "values": {"sites": {"La": {"Vzz_1e21_V_per_m2": -7.6, "asymmetry": 0.96, "isotope": "139La", "quadrupole_coupling_size_MHz": 37.8, "highest_NQR_line_MHz": 7.3}, "Fe": {"Vzz_1e21_V_per_m2": -3.49, "asymmetry": 0.63}, "Ga": {"Vzz_1e21_V_per_m2": 5.74, "asymmetry": 0.2, "Vzz_axis": "along c", "isotope": "69Ga", "quadrupole_coupling_size_MHz": 23.7, "highest_NQR_line_MHz": 12.0}}}, "ground_state": {"method": "r²SCAN", "program": "dft", "energy_above_hull_meV_per_atom": 218, "magnetic_order": "antiferromagnetic"}, "notes_on_the_results": {"notes": ["By Löwdin's projections, Ga's p orbital along the axis of Vzz holds 0.85 electrons, and the two across it 0.93 each on average. These counts move charge from anions to cations, so they compare only between sites with like neighbours, and to about 0.03 electron. In our tests an imbalance of under 0.2 electron followed the gradient poorly.", "At La and Fe, a coarser mesh of k-points may change the gradient by up to a quarter, or by 0.04 × 10²¹ V/m² where it is small.", "Where the asymmetry is near 1, Vzz's sign and axis say little.", "The remaining notes are on the crystal's structure and ground state.", "In its magnetic order, a distortion strains the crystal by up to 0.5%, which is averaged out in the structure that is given."]}, "run_times": {"this_property": ["r²SCAN single point with electric field gradients, 2 runs (10 atoms, spin-polarised): 2.2 min (864 k-points) and 2.7 min (1,800 k-points) on 16 vCPUs (AMD EPYC).", "r²SCAN single point (10 atoms, 432 k-points, spin-polarised): 83 s on 16 vCPUs (AMD EPYC).", "Together these used 1.7 vCPU-hours."]}}